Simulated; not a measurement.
{"material": "P-31c Ti₆O(10-11) on Pm-3m TbMg(110)", "family": "joints between two conductors", "design": {"substrate": "TbMg", "film": "Ti6O", "fit": 1}, "method": "One abrupt interface between two stoichiometric slabs in vacuum, at 0 K, with the film strained to the substrate. Indices are on the axes of each space group's standard setting. Each crystal was relaxed beforehand in r²SCAN+rVV10 in VASP. The learned potential PET-MAD ranked its faces and endings, and with D3 chose the arrangement, and but for magnetic metals and some other magnets set the film's thinning and inner displacements and each slab's far face, which DFT holds as they are. r²SCAN+rVV10 in our DFT code (PAW, 480 eV, dipole correction) relaxed up to 6 Å on each side of the interface, and the same atoms of each slab alone, for up to three pairs of endings. The values are those of the pair with the highest work of separation less the cost of its two cuts, which is the potential's less what the bare slabs gain in DFT.", "check_against_measurements": {"summary": "The works were compared with published values for 30 pairs. The 6 pairs of solid elements, whose values rest on estimated surface energies, were 0.27 J/m² off (root mean square), but the 24 of a metal on a carbide, nitride or boride, mostly measured as liquid drops and then raised by 28% (the median by which the solid metals' calculated surface energies exceed their liquids' measured surface tensions), were 1.3 J/m² too high on average, and their differences hardly beat predicting none (1.15 against 1.26 J/m²). The work functions of 41 faces, nearly all of elements, were 0.31 eV off, and 0.11 eV too low on average. Works between other compounds, and the distance, are unchecked. About a fifth of the library was added after this comparison: most of its magnets, ordered alloys and semimetals, every crystal of over 24 atoms, and those with Pr, Nd or a noble gas.", "properties": {"work of separation": {"bar": "missed, with an error in a change of 1.18 J/m², against a bar of 0.45 and 1.44 for predicting no change", "least_change_taken_as_resolved": "1.45 J/m²"}, "contact potential": {"bar": "missed, with an error in a change of 0.41 eV, against a bar of 0.30 and 0.82 for predicting no change", "least_change_taken_as_resolved": "0.45 eV"}}}, "known_limit": "Where our DFT code holds a lanthanide's 4f shell in the core, it uses pslibrary's PAW files with an added f projector. That projector was set by agreement with VASP, so a repeat in VASP isn't wholly independent.", "warnings": ["The 4f electrons of Tb are held in the core, as for a trivalent atom, by pslibrary's PAW files with an added f projector that was set by agreement with VASP.", "Nothing tests how far the two crystals would react in time, or whether this interface could be grown. Other faces, endings or oxygen contents can give very different values."], "substrate": {"formula": "TbMg", "space_group": "Pm-3m", "lattice_lengths_A": [3.788, 3.788, 3.788], "face": "(110)", "cells_in_the_ending": 1, "outer_planes_before_relaxing": "TbMg, TbMg at 2.7 Å", "on_the_relaxed_bare_face": "each element's outermost atom lies at a depth of 0.0 Å for Mg and 0.2 Å for Tb", "bare_work_function_eV": 3.68}, "film": {"formula": "Ti6O", "space_group": "P-31c", "lattice_lengths_A": [5.097, 5.097, 9.437], "face": "(10-11)", "cells_in_the_ending": 1, "outer_planes_before_relaxing": "Ti, Ti at 0.3 Å, Ti at 0.7 Å, Ti at 1.0 Å", "on_the_relaxed_bare_face": "each element's outermost atom lies at a depth of 0.0 Å for Ti and 1.9 Å for O", "note": "The lattice lengths are the unstrained crystal's, and the bare levels the strained film's.", "bare_work_function_eV": 3.54}, "fit": "3 cells of Ti₆O(10-11) on 8 of TbMg(110), with [01-1-1] along [1-11], in 162.4 Å² and 206 atoms; the film is strained by +2.9% and −0.9% in the plane and −0.6% along its normal", "values": {"work_of_separation_J_per_m2": 2.62, "shortest_distance_across_A": 2.71, "contact_potential_eV": -0.15}, "standard_errors": {"work_of_separation_J_per_m2": 0.03, "contact_potential_eV": 0.09, "shortest_distance_across_A": 0.17}, "definitions": {"work_of_separation_J_per_m2": "The energy to part the interface into two relaxed slabs, with the film still strained.", "shortest_distance_across_A": "The shortest distance between an atom of the substrate and one of the film.", "contact_potential_eV": "The film's work function less the substrate's, on the bare faces that join.", "standard_errors": "Rough allowances for tied endings, a field in a slab, charge in r²SCAN's bands or a semimetal's gap on the k-mesh. They aren't statistical, and leave out the method's own error."}, "search": ["the learned potential PET-MAD, with D3's dispersion, relaxed 30 placings of 3 pairs of endings, and has a work of separation of 2.67 J/m² for this one", "TbMg ends, before relaxing and in one cell of its face, in TbMg, TbMg at 2.7 Å", "Ti₆O ends, before relaxing and in one cell of its face, in Ti, Ti at 0.3 Å, Ti at 0.7 Å, Ti at 1.0 Å", "the potential has no spin, and was given Y in place of Tb"], "other_endings": ["in the same DFT with Ti₆O ending in Ti, Ti at 0.3 Å, Ti₂ at 0.8 Å, Ti₂O at 1.5 Å, which ranks 0.02 J/m² behind: contact potential −0.22 eV and work of separation 2.60 J/m², with a bare work function of 3.46 eV for Ti₆O and O–Tb nearest across (its joined cell's furthest atom, of Tb, moved 1.33 Å; less sure, for a rearranged joined cell)", "in the same DFT with Ti₆O ending in Ti₂, Ti₂O at 0.8 Å, Ti₂O at 1.5 Å, Ti₂ at 2.1 Å, which ranks 0.05 J/m² behind: contact potential −0.32 eV and work of separation 2.56 J/m², with a bare work function of 3.36 eV for Ti₆O and O–Tb nearest across (its joined cell's furthest atom, of Tb, moved 1.12 Å)", "another pair of endings ties with the first, in this ranking or in the potential's alone, so its values could have come first"], "bonding": "shortest distance across 2.71 Å (Ti–Mg, the film's atom first); contacts within 1.17 times their covalent radii and 0.7 Å of both atoms' shortest: Ti–Mg 14.2 per nm² at 2.71–3.52 Å, Ti–Tb 16.6 per nm² at 2.85–3.77 Å", "structure": {"cell_A": [[7.577, 10.715, 0.0], [-7.577, 10.715, 0.0], [0.0, 0.0, 38.4]], "symbols": "Tb Mg Tb Mg Tb Mg Tb Mg Tb Mg Tb Mg Tb Mg Tb Mg Tb Mg Tb Mg Tb Mg Tb Mg Tb Mg Tb Mg Tb Mg Tb Mg Tb Mg Tb Mg Tb Mg Tb Mg Tb Mg Tb Mg Tb Mg Tb Mg Tb Mg Tb Mg Tb Mg Tb Mg Tb Mg Tb Mg Tb Mg Tb Mg Tb Mg Tb Mg Tb Mg Tb Mg Tb Mg Tb Mg Tb Mg Tb Mg Ti Ti Ti O Ti Ti O Ti Ti Ti Ti Ti Ti Ti Ti Ti Ti O Ti Ti O Ti Ti Ti Ti Ti Ti Ti Ti Ti Ti O Ti Ti O Ti Ti Ti Ti Ti Ti Ti Ti Ti Ti O Ti Ti O Ti Ti Ti Ti Ti Ti Ti Ti Ti Ti O Ti Ti O Ti Ti Ti Ti Ti Ti Ti Ti Ti Ti O Ti Ti O Ti Ti Ti Ti Ti Ti Ti Ti Ti Ti O Ti Ti O Ti Ti Ti Ti Ti Ti Ti Ti Ti Ti O Ti Ti O Ti Ti Ti Ti Ti Ti Ti Ti Ti Ti O Ti Ti O Ti Ti Ti Ti Ti Ti Ti", "substrate_atoms": 80, "positions_from_the_learned_potential_A": [[3.79, 16.06, 7.42], [-1.9, 8.03, 7.26], [-3.79, 8.04, 9.93], [-1.89, 5.36, 10.02], [-3.79, 5.36, 12.65], [-1.89, 8.04, 12.65], [-3.89, 8.04, 15.37], [-1.79, 5.42, 15.4], [3.58, 16.17, 17.95], [-1.95, 8.27, 17.9], [-3.79, 10.7, 7.42], [-1.9, 13.38, 7.26], [-3.79, 13.39, 9.93], [-1.89, 10.72, 10.02], [-3.79, 10.72, 12.65], [-1.89, 13.39, 12.65], [-3.78, 13.44, 15.22], [-2.0, 10.72, 15.68], [-4.28, 11.15, 18.66], [-2.05, 13.29, 17.96], [-0.0, 21.42, 7.42], [-5.68, 13.38, 7.26], [-0.0, 2.68, 9.93], [-5.68, 10.72, 10.02], [0.0, 0.0, 12.65], [1.89, 2.68, 12.65], [-0.11, 2.61, 15.08], [-5.58, 10.8, 15.38], [0.01, 21.31, 17.83], [1.62, 2.76, 17.45], [-0.0, 5.35, 7.42], [1.89, 8.03, 7.26], [-0.0, 8.04, 9.93], [1.89, 5.36, 10.02], [0.0, 5.36, 12.65], [1.89, 8.04, 12.65], [0.0, 8.14, 15.25], [1.78, 5.34, 15.32], [0.18, 5.7, 18.21], [2.01, 8.25, 17.88], [-0.0, 10.7, 7.42], [1.89, 13.38, 7.26], [-0.0, 13.39, 9.93], [1.89, 10.72, 10.02], [0.0, 10.72, 12.65], [1.89, 13.39, 12.65], [0.05, 13.31, 15.43], [2.03, 10.69, 15.64], [-0.01, 10.89, 18.73], [1.98, 13.45, 18.24], [-0.0, 16.06, 7.42], [1.89, 18.74, 7.26], [-0.0, 18.75, 9.93], [1.89, 16.07, 10.02], [-0.0, 16.07, 12.65], [-5.68, 8.04, 12.65], [0.02, 18.76, 15.44], [1.92, 16.02, 15.15], [0.04, 16.05, 17.61], [-5.52, 8.17, 18.63], [-3.79, 16.06, 7.42], [-1.9, 18.74, 7.26], [3.78, 8.04, 9.93], [-1.89, 16.07, 10.02], [3.79, 5.36, 12.65], [5.68, 8.04, 12.65], [3.86, 7.93, 15.36], [-1.85, 16.0, 15.14], [-3.6, 15.94, 17.83], [5.47, 7.97, 18.55], [3.79, 10.7, 7.42], [5.68, 13.38, 7.26], [3.78, 13.39, 9.93], [5.68, 10.72, 10.02], [3.79, 10.72, 12.65], [5.68, 13.39, 12.65], [3.86, 13.43, 15.48], [5.57, 10.67, 15.34], [4.18, 10.99, 18.52], [-1.3, 2.9, 18.07], [-4.68, 6.64, 31.14], [2.16, 14.63, 30.74], [-2.1, 11.74, 30.49], [3.84, 15.73, 30.5], [-2.76, 8.77, 30.2], [-2.04, 6.02, 29.88], [-1.19, 10.06, 29.89], [4.59, 13.95, 29.66], [0.47, 11.12, 29.29], [-0.31, 8.31, 29.09], [3.02, 16.23, 28.59], [-2.9, 13.24, 28.34], [-2.07, 10.47, 28.0], [-2.81, 7.54, 27.66], [-2.06, 4.74, 27.3], [-0.35, 12.55, 27.05], [0.46, 9.79, 26.65], [-1.23, 2.99, 26.51], [-0.35, 6.88, 26.36], [2.96, 14.83, 25.98], [-3.76, 8.02, 25.86], [-2.91, 11.94, 25.75], [-2.1, 9.15, 25.33], [-2.9, 6.24, 25.1], [-2.08, 3.45, 24.69], [-0.4, 11.24, 24.41], [-4.6, 8.5, 23.98], [2.14, 16.26, 23.69], [2.97, 13.5, 23.28], [-2.88, 10.56, 23.06], [-2.06, 7.76, 22.73], [-1.23, 11.71, 22.57], [-2.89, 4.87, 22.47], [0.43, 12.85, 22.13], [-1.22, 6.0, 21.94], [-0.4, 9.95, 21.81], [-4.63, 7.18, 21.36], [2.05, 15.02, 20.97], [-2.16, 12.16, 20.8], [-2.78, 9.21, 20.57], [-2.23, 6.4, 20.25], [4.51, 14.24, 20.06], [0.37, 6.64, 31.14], [-0.36, 3.92, 30.74], [2.95, 11.74, 30.49], [1.32, 5.02, 30.5], [2.3, 8.77, 30.2], [3.01, 6.02, 29.88], [3.86, 10.06, 29.89], [2.07, 3.23, 29.66], [5.52, 11.12, 29.29], [4.74, 8.31, 29.09], [0.49, 5.51, 28.59], [2.16, 13.24, 28.34], [2.98, 10.47, 28.0], [2.24, 7.54, 27.66], [2.99, 4.74, 27.3], [4.7, 12.55, 27.05], [5.51, 9.79, 26.65], [-3.76, 13.7, 26.51], [4.7, 6.88, 26.36], [0.43, 4.12, 25.98], [1.29, 8.02, 25.86], [2.14, 11.94, 25.75], [2.95, 9.15, 25.33], [2.16, 6.25, 25.11], [-4.64, 14.17, 24.7], [4.68, 11.26, 24.36], [0.46, 8.47, 24.01], [-0.34, 5.53, 23.7], [0.42, 2.74, 23.25], [2.17, 10.58, 23.13], [2.93, 7.77, 22.71], [3.79, 11.7, 22.53], [2.18, 4.88, 22.43], [5.46, 12.77, 21.98], [3.83, 6.04, 21.89], [4.56, 9.95, 21.69], [0.35, 7.2, 21.21], [-0.45, 4.28, 21.06], [2.67, 12.12, 20.83], [2.15, 9.29, 20.6], [2.81, 6.5, 20.19], [2.23, 3.62, 19.94], [-2.16, 17.36, 31.14], [-2.89, 14.63, 30.74], [0.42, 1.02, 30.49], [-1.21, 15.73, 30.5], [-0.23, 19.49, 30.2], [0.49, 16.74, 29.88], [-6.24, 10.06, 29.89], [-0.46, 13.95, 29.66], [-4.58, 11.12, 29.29], [-5.36, 8.31, 29.09], [-2.03, 16.23, 28.59], [-0.37, 2.53, 28.34], [-7.12, 10.47, 28.0], [-0.28, 18.26, 27.66], [0.46, 15.46, 27.3], [-5.4, 12.55, 27.05], [-4.6, 9.79, 26.65], [1.3, 13.7, 26.51], [2.17, 17.6, 26.36], [-2.09, 14.83, 25.98], [-1.23, 18.73, 25.86], [-0.38, 1.23, 25.75], [0.43, 19.87, 25.33], [-0.38, 16.97, 25.09], [0.42, 14.18, 24.72], [-5.44, 11.23, 24.32], [5.49, 8.52, 24.0], [-2.92, 16.25, 23.71], [-2.1, 13.49, 23.31], [7.24, 10.57, 23.0], [0.49, 18.52, 22.7], [-6.28, 11.71, 22.44], [-0.36, 15.6, 22.46], [-4.61, 12.85, 22.04], [1.29, 16.76, 21.87], [-5.47, 9.95, 21.59], [-2.12, 17.95, 21.46], [-2.93, 15.02, 21.0], [0.32, 1.49, 20.61], [-0.42, 20.0, 20.57], [0.15, 17.22, 20.24], [-0.37, 14.2, 19.99]], "relaxed_positions_A": [[3.79, 16.06, 7.42], [-1.9, 8.03, 7.26], [-3.79, 8.04, 9.93], [-1.89, 5.36, 10.02], [-3.79, 5.36, 12.65], [-1.89, 8.04, 12.65], [-3.87, 8.0, 15.38], [-1.8, 5.42, 15.45], [3.51, 16.07, 17.98], [-1.93, 8.21, 17.88], [-3.79, 10.7, 7.42], [-1.9, 13.38, 7.26], [-3.79, 13.39, 9.93], [-1.89, 10.72, 10.02], [-3.79, 10.72, 12.65], [-1.89, 13.39, 12.65], [-3.78, 13.45, 15.2], [-2.01, 10.72, 15.72], [-4.28, 11.2, 18.7], [-1.98, 13.23, 17.89], [-0.0, 21.42, 7.42], [-5.68, 13.38, 7.26], [-0.0, 2.68, 9.93], [-5.68, 10.72, 10.02], [0.0, 0.0, 12.65], [1.89, 2.68, 12.65], [-0.11, 2.58, 15.08], [-5.54, 10.79, 15.39], [0.06, 21.32, 17.79], [1.64, 2.79, 17.46], [-0.0, 5.35, 7.42], [1.89, 8.03, 7.26], [-0.0, 8.04, 9.93], [1.89, 5.36, 10.02], [0.0, 5.36, 12.65], [1.89, 8.04, 12.65], [0.02, 8.15, 15.22], [1.81, 5.35, 15.37], [0.15, 5.7, 18.21], [2.01, 8.25, 17.87], [-0.0, 10.7, 7.42], [1.89, 13.38, 7.26], [-0.0, 13.39, 9.93], [1.89, 10.72, 10.02], [0.0, 10.72, 12.65], [1.89, 13.39, 12.65], [0.05, 13.35, 15.42], [2.02, 10.71, 15.72], [-0.05, 10.8, 18.78], [1.92, 13.35, 18.2], [-0.0, 16.06, 7.42], [1.89, 18.74, 7.26], [-0.0, 18.75, 9.93], [1.89, 16.07, 10.02], [0.0, 16.07, 12.65], [-5.68, 8.04, 12.65], [0.02, 18.77, 15.47], [1.92, 16.02, 15.16], [0.06, 16.08, 17.6], [-5.46, 8.17, 18.61], [-3.79, 16.06, 7.42], [-1.9, 18.74, 7.26], [3.78, 8.04, 9.93], [-1.89, 16.07, 10.02], [3.79, 5.36, 12.65], [5.68, 8.04, 12.65], [3.86, 7.92, 15.36], [-1.86, 16.02, 15.17], [-3.53, 15.89, 17.93], [5.46, 7.99, 18.47], [3.79, 10.7, 7.42], [5.68, 13.38, 7.26], [3.78, 13.39, 9.93], [5.68, 10.72, 10.02], [3.79, 10.72, 12.65], [5.68, 13.39, 12.65], [3.88, 13.44, 15.49], [5.55, 10.66, 15.36], [4.26, 11.0, 18.55], [-1.31, 2.89, 18.04], [-4.7, 6.63, 31.14], [2.15, 14.62, 30.74], [-2.12, 11.73, 30.48], [3.83, 15.72, 30.49], [-2.77, 8.76, 30.19], [-2.06, 6.01, 29.87], [-1.21, 10.05, 29.89], [4.57, 13.93, 29.66], [0.45, 11.11, 29.28], [-0.32, 8.3, 29.09], [3.0, 16.22, 28.59], [-2.91, 13.23, 28.33], [-2.09, 10.45, 28.0], [-2.83, 7.53, 27.66], [-2.08, 4.73, 27.29], [-0.37, 12.54, 27.04], [0.44, 9.77, 26.64], [-1.25, 2.98, 26.5], [-0.37, 6.87, 26.35], [2.94, 14.82, 25.97], [-3.78, 8.01, 25.85], [-2.92, 11.93, 25.74], [-2.11, 9.14, 25.32], [-2.93, 6.23, 25.1], [-2.09, 3.47, 24.69], [-0.43, 11.23, 24.43], [-4.62, 8.53, 23.98], [2.13, 16.25, 23.69], [2.96, 13.52, 23.27], [-2.9, 10.56, 23.07], [-2.13, 7.76, 22.69], [-1.24, 11.71, 22.59], [-2.87, 4.86, 22.48], [0.44, 12.84, 22.1], [-1.23, 6.04, 21.92], [-0.42, 9.95, 21.84], [-4.66, 7.24, 21.33], [2.01, 15.07, 20.94], [-2.15, 12.22, 20.8], [-2.74, 9.24, 20.53], [-2.32, 6.36, 20.22], [4.52, 14.27, 20.09], [0.35, 6.63, 31.14], [-0.38, 3.91, 30.74], [2.93, 11.73, 30.48], [1.3, 5.0, 30.49], [2.28, 8.76, 30.19], [2.99, 6.01, 29.87], [3.85, 10.05, 29.89], [2.05, 3.22, 29.66], [5.51, 11.11, 29.28], [4.73, 8.3, 29.09], [0.48, 5.5, 28.59], [2.14, 13.23, 28.33], [2.96, 10.45, 28.0], [2.23, 7.53, 27.66], [2.97, 4.73, 27.29], [4.68, 12.54, 27.04], [5.49, 9.77, 26.64], [-3.77, 13.69, 26.5], [4.68, 6.87, 26.35], [0.42, 4.1, 25.97], [1.27, 8.01, 25.85], [2.13, 11.93, 25.74], [2.94, 9.14, 25.32], [2.12, 6.23, 25.1], [-4.66, 14.19, 24.7], [4.66, 11.24, 24.38], [0.45, 8.51, 24.01], [-0.36, 5.54, 23.69], [0.4, 2.78, 23.23], [2.16, 10.58, 23.13], [2.87, 7.8, 22.69], [3.81, 11.71, 22.54], [2.15, 4.89, 22.45], [5.47, 12.77, 21.95], [3.78, 6.07, 21.9], [4.56, 9.94, 21.72], [0.25, 7.29, 21.07], [-0.48, 4.31, 21.03], [2.72, 12.18, 20.82], [2.18, 9.34, 20.58], [2.78, 6.51, 20.18], [2.2, 3.64, 19.97], [-2.18, 17.35, 31.14], [-2.91, 14.62, 30.74], [0.41, 1.01, 30.48], [-1.22, 15.72, 30.49], [-0.25, 19.48, 30.19], [0.47, 16.73, 29.87], [-6.26, 10.05, 29.89], [-0.48, 13.93, 29.66], [-4.6, 11.11, 29.28], [-5.38, 8.3, 29.09], [-2.05, 16.22, 28.59], [-0.39, 2.52, 28.33], [-7.14, 10.45, 28.0], [-0.3, 18.25, 27.66], [0.45, 15.45, 27.29], [-5.42, 12.54, 27.04], [-4.61, 9.77, 26.64], [1.28, 13.69, 26.5], [2.15, 17.58, 26.35], [-2.11, 14.82, 25.97], [-1.25, 18.72, 25.85], [-0.4, 1.21, 25.74], [0.41, 19.86, 25.32], [-0.41, 16.95, 25.09], [0.42, 14.2, 24.7], [-5.46, 11.23, 24.34], [5.49, 8.54, 24.0], [-2.94, 16.24, 23.71], [-2.1, 13.52, 23.28], [7.24, 10.56, 23.01], [0.43, 18.53, 22.68], [-6.28, 11.72, 22.45], [-0.37, 15.6, 22.47], [-4.61, 12.88, 22.05], [1.28, 16.77, 21.87], [-5.46, 9.98, 21.63], [-2.14, 17.96, 21.39], [-2.96, 15.06, 21.01], [0.34, 1.51, 20.62], [-0.38, 20.01, 20.52], [0.11, 17.19, 20.22], [-0.38, 14.21, 20.0]], "largest_force_eV_per_A": 0.011}, "run_times": ["structure search with the learned potential PET-MAD and D3 (206 atoms): 363 s on 16 vCPUs (AMD EPYC).", "r²SCAN+rVV10 relaxation of a slab in our DFT code, 7 runs (80 to 206 atoms): 82 to 4,020 s each on 16 vCPUs (Intel Xeon).", "r²SCAN+rVV10 single point of a slab in our DFT code, 6 runs (126 to 206 atoms): 236 to 2,052 s each on 60 vCPUs (AMD EPYC, Intel Xeon).", "r²SCAN+rVV10 single point of a slab in our DFT code (80 atoms): 77 s on 16 vCPUs (Intel Xeon)."]}